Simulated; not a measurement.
{"formula": "CuCrAsO6", "space_group": "P4_2nm", "property": "band gap and magnetic moments under pressure", "method": {"name": "r²SCAN+U (U = 1 eV on Cr), from cells of slightly less and more volume with the shape and atoms relaxed, at 0 K", "program": "dft", "known_error": "In our tests of r²SCAN on nine mostly stiff crystals without moments, the gap's dE/d ln V was on average 1.0 eV from the measured one and its dE/dP 7 meV per GPa, though a soft crystal's error per GPa can be many times that, and those tests say nothing of a magnet's slopes."}, "notes": ["The remaining notes are on the crystal's structure and ground state.", "r²SCAN binds monovalent Cu in oxides too weakly against divalent Cu and the metal, by about 0.1 eV for each Cu atom in our test against measurement. So it makes Cu₂O unstable against CuO and Cu, though the real one is stable.", "r²SCAN+U can choose the wrong magnetic order, or give one to a crystal that really has none."], "caution": "The crystal's structure or ground state is in some doubt; see the notes after the results.", "structure": {"cell": {"a": 4.4, "c": 8.709}, "sites": [["Cu", "2a", 0, 0, 0], ["Cr", "2a", 0, 0, 0.3314], ["As", "2a", 0, 0, 0.6649], ["O", "4c", 0.1879, 0.1879, 0.5039], ["O", "4c", 0.1968, 0.1968, 0.8232], ["O", "4c", 0.2065, 0.2065, 0.1705]], "relaxed_in": "r²SCAN+U (U = 1 eV on Cr)", "starting_structure": "a calculated one from the Alexandria database"}, "values": {"gap_slope_with_pressure_meV_per_GPa": 14.0, "gap_slope_with_log_volume_eV": -3.18, "least_direct_gap_slope_with_log_volume_eV": -3.01, "log_moment_slope_with_log_volume": 0.83, "hydrostatic_bulk_modulus_GPa": 227}, "ground_state": {"method": "r²SCAN+U", "program": "dft", "energy_above_hull_meV_per_atom": 51, "band_gap_eV": 0.24, "magnetic_order": "ferrimagnetic"}, "notes_on_the_results": {"notes": ["With 1% less and more volume (steps of 0.01 in ln V), and the shape and atoms relaxed, in the same magnetic order, the pressure changes by +2.33 and −2.21 GPa, which is a bulk modulus of 227 GPa. Each 1% of volume changes a by 0.39% and c by 0.21%.", "The r²SCAN+U gap changes by +32 meV when squeezed and by −32 meV when stretched, so dE/d ln V is −3.18 eV and dE/dP is 14.0 meV per GPa.", "The least direct gap changes by +30 meV when squeezed and by −30 meV when stretched, so its dE/d ln V is −3.01 eV and its dE/dP is 13.3 meV per GPa.", "The integral of the spin density's size, which is 0.48 μB per atom, changes by −0.82% when squeezed and by +0.85% when stretched, so d ln m/d ln V is 0.83.", "The remaining notes are on the crystal's structure and ground state.", "The crystal has moments on Cu, which has no U, and in our tests on such compounds so narrow a gap in r²SCAN+U was typically a seventh of HSE06's."]}, "run_times": {"this_property": ["r²SCAN+U relaxation in a fixed cell, 5 runs (18 atoms, 216 k-points, spin-polarised): from 19 s (3 steps) to 41 s (4 steps) on 16 vCPUs (AMD EPYC), summing to 2.3 min.", "r²SCAN+U single point with band energies, 3 runs (18 atoms, 216 k-points, bands at 95 k-points, spin-polarised): 26 to 30 s each on 16 vCPUs (AMD EPYC), summing to 84 s.", "Together these used 59 vCPU-minutes."]}}